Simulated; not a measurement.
{"series": "Guests put into the same voids of amorphous W₃₆Si₁₄N₅₀, in which only the guest changes", "guest": "V", "host": "amorphous W₃₆Si₁₄N₅₀", "what": "One extra V atom, put in turn into each cell's roomiest void and the roomiest that lies 4.5 Å or more from that, and the lowest way that was found out of the place in which it comes to rest. That can be the site of a host atom, which it has pushed away. These are single hops, often uphill or with neighbours moving too, and not a path across the film.", "method": "Plane-wave PAW DFT in our DFT code, in neutral cells at the host's own lattice, with a Gaussian smearing of 0.1 eV and no vibrational terms. r²SCAN relaxed the atoms to about 0.025 eV/Å, and ran climbing-image elastic bands to 0.06, at the one k-point (¼, ¼, ¼) and without the program's default test that a top has only one unstable direction. Its energies are single points with a search for lower electronic states, on a shifted 2×2×2 mesh, with a smooth cutoff centred on 510 eV, and are extrapolated to no smearing. PBEsol and RPBE have the same structures, scaled to the host's volume in that functional, with no relaxation or search of their own, so a very low barrier can come out negative. They start from r²SCAN's state, or for a foreign guest from V to Ni afresh, with a moment on it.", "search": "The learned potential PET-MAD-S 1.6 let the guest fall, up to six times, to any lower state that it found within 2 Å or behind a barrier under 0.3 eV. It then pulled it in up to 16 directions until it rested in a well 2 Å or more away, and relaxed up to six of those paths. r²SCAN ran up to four of the lowest. From r²SCAN's start, another learned potential then made bands to up to 32 points around the guest, and r²SCAN ran up to three of the lowest. Where r²SCAN met a lower start, both searches proposed again from there, for up to six rounds in all. r²SCAN's lowest band from the last start that moves the guest 1.8 Å or more is given, with any that ends in a well preferred. In 1 of the voids a like guest's result pointed to a much lower path or site, so its path, or its whole structure with this guest in its place, was tried too, with more rounds from any lower start. ", "definitions": "The solution energy is the cell's with the guest, less the host's and that of an atom of the guest's element. Where the host relaxed to a lower state once the guest was taken out, that state is the reference (host_settled_by_eV). The barrier is the path's top over its start, and the top over the element is the sum of those two. Any settling of the glass along the path counts in its top and end. Where the guest's resting place includes the chief moves of a still lower state, which the same cell reached once a guest was taken out in another run, that one is the reference (host_settled_in_another_run_by_eV). An element's reference is its crystal, relaxed in each functional: body-centred cubic V. A rate is (kT/h) exp(−barrier/kT), with that prefactor assumed, for a guest that is already at the start. It ignores the hop back, and so is no rate of diffusion. Neighbours lie within 0.45 Å of the sum of the two covalent radii. Charges and volumes are Bader's, and are null where the program warned of unstable basins at or beside the guest, and for Be, whose charges proved erratic. Moments are Hirshfeld's, and in a host that is otherwise no magnet a small one on the cell alone may be an artefact. atoms_near lists those within 3.6 Å of the guest, by their x, y and z from it in Å. band is at the one k-point, and gives each image's distance of the guest from its start in Å, and its energy in eV. Of the other bands, an unfinished one was usually stopped as too high, so its top is no saddle, and one to no well ends under 0.05 eV below its top. band's_warnings are the program's own codes. estimated_change_at_a_relaxed_volume_eV comes from the pressures and the bulk modulus, and isn't included in any value.", "lab_check": "This missed its check. It rests on three loose measurements of Cu's activation energy, with a mark of 25% on average. The last probably includes the energy of solution, and our mean top over the element is 58% under it. We found no value that we could use for amorphous Ta–N, Ta–Si–N, Ti–Si–N, W–N or a carbide. In 32 scored cases in metallic glasses the same barrier was on average 53% off, and too low in all. So these single hops' barriers and rates shouldn't be taken for those of long-range diffusion. No solution energy was checked.", "known_errors": "Sites differ, so in nitrides and carbides a case's mean solution energy has a standard error of about 0.24 eV (34% of its typical size), and its mean barrier one of 0.23 eV (18%). In other hosts those are 0.16 eV (26%) and 0.18 eV (16%). A missed path leaves a barrier too high, and a missed site leaves a solution energy too high and usually its barrier too low. A settling of the glass that no run exposed counts as binding, and leaves a solution energy too low. The later rounds of the search lowered the first round's top by over 0.1 eV in 161 of 791 voids. In 5% of hops the motion across the top is chiefly the host's, so the barrier of the guest's own step may differ. In 15 cases, a search twice as hard from another seed moved 90 solution energies by a mean of 0.24 eV (31% of their mean size): 22 down and 14 up by over 0.1 eV, and at worst by 2.0. It moved 88 barriers by a mean of 0.29 eV (22% of their mean size): 22 down and 24 up by over 0.1 eV, and at worst by 2.5. It moved those 15 cases' mean barriers by a mean of 0.16 eV (12% of their mean size). Going from the one k-point to the mesh moved 1309 barriers of voids and vacancies by a mean of 0.05 eV (5% of their mean size), and a 3×3×3 mesh then moved 16 voids' barriers by a mean of 0.02 eV (1% of their mean size). VASP's r²SCAN, on the same structures, differed from 23 barriers by a mean of 0.005 eV (0.5% of their mean size). The test of a top's order left 13 voids' barriers unchanged, 12 of them in metallic glasses. Three more, in trial cells of nitrides, gave no comparison, as the repeat found a lower start. No larger cell was tried.", "the_host": {"cells": "3 periodic cells with no surface, chosen from four or five for a low energy and no strong Bragg peak, though so small a cell can be partly ordered or demixed. Learned potentials quenched them from the melt (NEP89, under 1 GPa, at about 100 K/ps; PET-MAD-S 1.6 at about 200 K/ps), with springs to keep hot anions from pairing. The learned PET-MAD-S 1.6 annealed each briefly and kept whichever of 410 or more local disturbances, swaps of unlike atoms among them, lowered it, and r²SCAN relaxed it to about zero stress. Such a glass can still settle further, and a deposited film can be more porous, less pure or crystalline.", "atoms_in_a_cell": {"N": 56, "Si": 16, "W": 40}, "in_r²SCAN_without_spin": {"density_g_cm3": 10.64, "one_cell's_rough_bulk_modulus_GPa": 210, "states_at_the_Fermi_level_per_eV_and_atom": 0.23}}, "over_the_voids": {"solution_energy_eV": {"count": 6, "mean": {"r²SCAN": -1.2, "PBEsol": -0.95, "RPBE": -0.53}, "r²SCAN's_range": [-2.06, -0.3], "r²SCAN's_standard_error": 0.29, "methods'_agreement_beyond_0.05_eV": {"on_each_member's_sign": {"agree": 4, "disagree": 1, "too_close_to_tell": 1}, "on_each_pair's_order": {"agree": 12, "disagree": 1, "too_close_to_tell": 2}}}, "barrier_eV": {"count": 6, "mean": {"r²SCAN": 1.42, "PBEsol": 1.35, "RPBE": 1.19}, "r²SCAN's_range": [0.79, 2.02], "r²SCAN's_standard_error": 0.18, "methods'_agreement_beyond_0.05_eV": {"on_each_member's_sign": {"agree": 6, "disagree": 0}, "on_each_pair's_order": {"agree": 11, "disagree": 2, "too_close_to_tell": 2}}}, "top_over_the_element_eV": {"count": 6, "mean": {"r²SCAN": 0.22, "PBEsol": 0.4, "RPBE": 0.66}, "r²SCAN's_range": [-0.75, 0.96], "r²SCAN's_standard_error": 0.26, "methods'_agreement_beyond_0.05_eV": {"on_each_member's_sign": {"agree": 4, "disagree": 0, "too_close_to_tell": 2}, "on_each_pair's_order": {"agree": 14, "disagree": 1}}}}, "voids": [{"cell": 1, "solution_energy_eV": {"r²SCAN": -0.8, "PBEsol": -0.12, "RPBE": -0.02}, "barrier_eV": {"r²SCAN": 1.31, "PBEsol": 1.28, "RPBE": 1.22}, "top_over_the_element_eV": {"r²SCAN": 0.51, "PBEsol": 1.16, "RPBE": 1.19}, "end_over_start_eV": {"r²SCAN": 1.08, "PBEsol": 1.07, "RPBE": 1.03}, "log10_of_the_hop's_rate_per_s": {"100 °C": {"r²SCAN": -4.8, "PBEsol": -4.4, "RPBE": -3.6, "spread": 1.2}, "400 °C": {"r²SCAN": 3.4, "PBEsol": 3.5, "RPBE": 4.0, "spread": 0.6}}, "in_r²SCAN": {"start's_distance_from_the_void_Å": 2.4, "at_the_start": {"neighbours": {"N": {"count": 4, "shortest_Å": 1.91, "mean_Å": 2.09}, "W": {"count": 5, "shortest_Å": 2.69, "mean_Å": 3.25}}, "charge_e": 1.56, "volume_Å³": 12.3, "moment_μB": 2.0, "cell's_moment_μB": 1.8, "moment's_size_in_each_method_μB": {"r²SCAN": 2.0, "PBEsol": 1.7, "RPBE": 1.9}, "atoms_near": "N 0.62 0.67 -1.68; N 0.96 1.43 1.14; N -1.37 1.62 -0.38; N 0.54 -2.16 -0.26; W 0.74 2.49 -0.71; N -2.63 -0.60 1.08; W -1.09 0.05 -3.04; W -0.64 2.87 1.48; N 0.27 -0.09 3.41; Si 1.81 -2.58 -1.34; N -2.91 -0.69 -1.77; W -2.97 1.58 0.91; Si -3.18 -1.55 -0.27; W -0.65 -3.47 0.45"}, "host_atoms_displaced_over_1_Å_at_the_start": {}, "rise_in_the_cell's_pressure_on_insertion_GPa": 0.34, "estimated_change_at_a_relaxed_volume_eV": {"solution_energy": 0.0, "barrier": 0.0}, "at_the_top": {"neighbours": {"N": {"count": 5, "shortest_Å": 1.97, "mean_Å": 2.27}, "Si": {"count": 2, "shortest_Å": 2.92, "mean_Å": 3.0}, "W": {"count": 5, "shortest_Å": 2.79, "mean_Å": 3.17}}, "charge_e": 1.47, "volume_Å³": 12.0, "moment_μB": 2.2, "cell's_moment_μB": 3.2, "moment's_size_in_each_method_μB": {"r²SCAN": 2.2, "PBEsol": 2.0, "RPBE": 2.1}, "atoms_near": "N -1.13 0.33 -1.58; N -1.44 1.05 1.03; N 1.73 -0.88 1.21; N 1.63 0.12 -1.85; N 1.81 1.67 0.77; W -0.03 2.60 1.00; W -1.81 2.02 -0.93; Si 2.58 1.15 -0.76; N 0.93 -2.58 -1.11; Si 1.15 -1.47 -2.45; W 2.02 -2.53 0.45; N -1.89 -2.70 -0.45; W 1.91 0.75 2.62; N 0.27 -0.08 3.45; Si -0.70 -3.03 -1.60; N -0.56 -1.92 -2.94; N -0.32 3.42 -0.96; W -1.27 1.40 3.05"}, "moving_most_across_the_top": "the guest", "at_the_end": {"neighbours": {"N": {"count": 5, "shortest_Å": 1.96, "mean_Å": 2.19}, "Si": {"count": 2, "shortest_Å": 2.71, "mean_Å": 2.9}, "W": {"count": 4, "shortest_Å": 2.7, "mean_Å": 3.02}}, "charge_e": 1.48, "volume_Å³": 11.4, "moment_μB": 2.1, "cell's_moment_μB": 3.0, "moment's_size_in_each_method_μB": {"r²SCAN": 2.1, "PBEsol": 1.7, "RPBE": 1.9}}, "jump_Å": 2.82, "neighbours_left_behind": 6, "other_atoms_that_moved_over_1_Å": [], "band": [[0.0, 0.0], [0.4, 0.29], [1.0, 0.55], [1.5, 0.77], [2.0, 1.02], [2.4, 1.22], [2.6, 1.3], [2.8, 1.09]], "band's_warnings": ["neb_electronic_states"], "other_bands'_tops_eV": ["1.30", "1.58 (unfinished)", "1.58 (unfinished)", "2.01 (unfinished)"], "proposed_paths_that_gave_no_band": 1, "moved_with_spin": true, "rise_in_the_cell's_pressure_from_start_to_top_GPa": -0.03}}, {"cell": 1, "solution_energy_eV": {"r²SCAN": -0.3, "PBEsol": -0.25, "RPBE": 0.34}, "barrier_eV": {"r²SCAN": 1.27, "PBEsol": 1.72, "RPBE": 1.26}, "top_over_the_element_eV": {"r²SCAN": 0.96, "PBEsol": 1.47, "RPBE": 1.6}, "end_over_start_eV": {"r²SCAN": 1.02, "PBEsol": 1.47, "RPBE": 1.06}, "log10_of_the_hop's_rate_per_s": {"100 °C": {"r²SCAN": -4.2, "PBEsol": -10.3, "RPBE": -4.2, "spread": 6.1}, "400 °C": {"r²SCAN": 3.7, "PBEsol": 0.3, "RPBE": 3.7, "spread": 3.4}}, "in_r²SCAN": {"start's_distance_from_the_void_Å": 0.3, "at_the_start": {"neighbours": {"N": {"count": 5, "shortest_Å": 1.92, "mean_Å": 2.19}, "Si": {"count": 1, "shortest_Å": 2.9, "mean_Å": 2.9}, "W": {"count": 4, "shortest_Å": 2.73, "mean_Å": 2.96}}, "charge_e": 1.42, "volume_Å³": 10.0, "moment_μB": 1.7, "cell's_moment_μB": 1.0, "moment's_size_in_each_method_μB": {"r²SCAN": 1.7, "PBEsol": 1.0, "RPBE": 1.3}, "atoms_near": "N 1.02 -1.23 1.06; N -1.25 -1.39 -1.04; N 0.80 1.69 1.11; N 1.35 0.65 -1.60; N -1.97 1.57 -0.16; W -1.16 1.89 1.59; W 2.58 -0.83 -0.37; W 0.54 0.13 2.78; Si -2.13 -1.91 0.47; N 1.21 -1.95 -2.03; Si 1.07 -0.45 -2.87; Si -0.21 -2.79 -1.52; Si 2.37 2.28 0.50; N 3.33 0.85 0.30; N -1.57 0.71 3.03; Si -2.55 -0.96 -2.19; W -0.12 -2.95 1.96"}, "host_atoms_displaced_over_1_Å_at_the_start": {}, "rise_in_the_cell's_pressure_on_insertion_GPa": -0.15, "estimated_change_at_a_relaxed_volume_eV": {"solution_energy": 0.0, "barrier": -0.01}, "at_the_top": {"neighbours": {"N": {"count": 4, "shortest_Å": 2.05, "mean_Å": 2.13}, "Si": {"count": 3, "shortest_Å": 2.56, "mean_Å": 2.72}, "W": {"count": 1, "shortest_Å": 2.72, "mean_Å": 2.72}}, "charge_e": 1.41, "volume_Å³": 11.5, "moment_μB": 2.4, "cell's_moment_μB": 2.9, "moment's_size_in_each_method_μB": {"r²SCAN": 2.4, "PBEsol": 2.3, "RPBE": 2.4}, "atoms_near": "N 1.49 -1.14 -0.83; N -0.92 0.76 -1.77; N 0.75 -0.15 2.02; N -2.07 -0.01 0.68; Si -2.15 1.23 -0.65; W -1.20 0.07 2.45; N 2.45 1.22 -0.15; Si 2.38 0.41 1.41; Si 2.28 0.22 -1.63; N -1.55 2.75 -0.05; Si 1.13 -2.29 -2.01; Si -1.26 -0.45 -2.96; N 0.82 2.85 1.53; N -1.30 -3.23 -0.16"}, "moving_most_across_the_top": "the guest", "at_the_end": {"neighbours": {"N": {"count": 6, "shortest_Å": 2.08, "mean_Å": 2.29}, "Si": {"count": 3, "shortest_Å": 2.56, "mean_Å": 2.63}, "W": {"count": 3, "shortest_Å": 2.85, "mean_Å": 3.24}}, "charge_e": 1.44, "volume_Å³": 10.4, "moment_μB": 2.4, "cell's_moment_μB": 2.8, "moment's_size_in_each_method_μB": {"r²SCAN": 2.3, "PBEsol": 2.1, "RPBE": 2.3}}, "jump_Å": 2.62, "neighbours_left_behind": 6, "other_atoms_that_moved_over_1_Å": [], "band": [[0.0, 0.0], [0.6, 0.53], [1.1, 0.49], [1.4, 0.73], [2.0, 1.27], [2.5, 1.12], [2.6, 0.99]], "other_bands'_tops_eV": ["1.33", "1.90", "1.93", "1.83 (unfinished)", "2.36 (unfinished)"], "moved_with_spin": true, "rise_in_the_cell's_pressure_from_start_to_top_GPa": 1.03}}, {"cell": 2, "solution_energy_eV": {"r²SCAN": -0.77, "PBEsol": -0.59, "RPBE": -0.18}, "barrier_eV": {"r²SCAN": 0.79, "PBEsol": 0.7, "RPBE": 0.59}, "top_over_the_element_eV": {"r²SCAN": 0.02, "PBEsol": 0.11, "RPBE": 0.41}, "end_over_start_eV": {"r²SCAN": -0.48, "PBEsol": -0.72, "RPBE": -0.66}, "log10_of_the_hop's_rate_per_s": {"100 °C": {"r²SCAN": 2.2, "PBEsol": 3.5, "RPBE": 5.0, "spread": 2.8}, "400 °C": {"r²SCAN": 7.2, "PBEsol": 7.9, "RPBE": 8.8, "spread": 1.6}}, "host_settled_by_eV": {"r²SCAN": 0.08}, "in_r²SCAN": {"start's_distance_from_the_void_Å": 0.5, "at_the_start": {"neighbours": {"N": {"count": 5, "shortest_Å": 1.96, "mean_Å": 2.22}, "Si": {"count": 3, "shortest_Å": 2.65, "mean_Å": 2.85}, "W": {"count": 3, "shortest_Å": 2.64, "mean_Å": 3.01}}, "charge_e": 1.45, "volume_Å³": 10.6, "moment_μB": 1.6, "cell's_moment_μB": 1.3, "moment's_size_in_each_method_μB": {"r²SCAN": 1.6, "PBEsol": 1.0, "RPBE": 1.3}, "atoms_near": "N -0.37 1.92 0.17; N 1.47 0.04 -1.40; N 0.58 -2.12 0.18; N -1.12 -1.19 -1.55; W -1.57 -2.09 0.33; Si 1.71 -1.69 -1.10; N -1.63 -0.78 1.98; W 0.36 -1.77 2.16; Si -2.05 0.15 -2.03; N -2.73 0.96 -0.69; Si -2.08 2.18 0.30; Si 0.53 3.25 -0.46; N -1.03 1.18 -3.03; W 1.07 0.58 -3.37"}, "host_atoms_displaced_over_1_Å_at_the_start": {}, "rise_in_the_cell's_pressure_on_insertion_GPa": 0.23, "estimated_change_at_a_relaxed_volume_eV": {"solution_energy": -0.01, "barrier": -0.04}, "at_the_top": {"neighbours": {"N": {"count": 3, "shortest_Å": 1.93, "mean_Å": 2.03}, "Si": {"count": 2, "shortest_Å": 2.75, "mean_Å": 2.9}, "W": {"count": 4, "shortest_Å": 2.53, "mean_Å": 2.83}}, "charge_e": 1.34, "volume_Å³": 11.2, "moment_μB": 1.4, "cell's_moment_μB": 1.3, "moment's_size_in_each_method_μB": {"r²SCAN": 1.4, "PBEsol": 1.0, "RPBE": 1.2}, "atoms_near": "N -0.41 -0.59 -1.80; N 1.76 0.19 0.87; N 0.36 2.04 -0.66; W 0.59 1.96 1.48; W 0.77 -0.68 2.46; Si -0.26 -2.33 -1.43; W 1.03 1.13 -2.30; N 1.33 -2.32 -0.74; N -2.19 1.81 0.32; Si -1.29 2.63 -0.86; N -1.31 -2.84 -0.12; N 2.57 -0.07 -2.12; W -1.56 -2.37 1.83; N 0.52 -2.80 1.94; N -1.09 -0.84 3.26"}, "moving_most_across_the_top": "the guest", "at_the_end": {"neighbours": {"N": {"count": 4, "shortest_Å": 1.8, "mean_Å": 1.93}, "Si": {"count": 2, "shortest_Å": 2.64, "mean_Å": 2.85}, "W": {"count": 6, "shortest_Å": 2.53, "mean_Å": 3.03}}, "charge_e": 1.51, "volume_Å³": 9.0, "moment_μB": 0.0}, "jump_Å": 3.32, "neighbours_left_behind": 9, "other_atoms_that_moved_over_1_Å": [], "band": [[0.0, 0.0], [0.5, 0.16], [0.8, 0.24], [1.3, 0.23], [1.4, 0.34], [1.6, 0.64], [2.0, 0.87], [2.4, 0.51], [2.8, 0.01], [3.1, -0.26], [3.3, -0.46]], "other_bands'_tops_eV": ["0.87", "0.87", "0.87", "0.87", "1.05 (unfinished)", "1.10 (unfinished)"], "moved_with_spin": true, "rise_in_the_cell's_pressure_from_start_to_top_GPa": 0.92}}, {"cell": 2, "solution_energy_eV": {"r²SCAN": -1.25, "PBEsol": -1.27, "RPBE": -0.8}, "barrier_eV": {"r²SCAN": 2.02, "PBEsol": 1.97, "RPBE": 1.88}, "top_over_the_element_eV": {"r²SCAN": 0.77, "PBEsol": 0.7, "RPBE": 1.09}, "end_over_start_eV": {"r²SCAN": 1.55, "PBEsol": 1.61, "RPBE": 1.5}, "log10_of_the_hop's_rate_per_s": {"100 °C": {"r²SCAN": -14.3, "PBEsol": -13.8, "RPBE": -12.6, "spread": 1.7}, "400 °C": {"r²SCAN": -1.9, "PBEsol": -1.6, "RPBE": -1.0, "spread": 0.9}}, "in_r²SCAN": {"start's_distance_from_the_void_Å": 1.4, "at_the_start": {"neighbours": {"N": {"count": 5, "shortest_Å": 1.99, "mean_Å": 2.17}, "Si": {"count": 1, "shortest_Å": 2.6, "mean_Å": 2.6}, "W": {"count": 7, "shortest_Å": 2.81, "mean_Å": 3.08}}, "charge_e": 1.5, "volume_Å³": 9.7, "moment_μB": 1.4, "cell's_moment_μB": 1.3, "moment's_size_in_each_method_μB": {"r²SCAN": 1.4, "PBEsol": 0.8, "RPBE": 1.1}, "atoms_near": "N 0.72 0.66 1.74; N -1.58 0.24 -1.20; N -1.44 -1.02 1.23; N 0.48 -1.51 -1.56; N 2.44 0.02 -0.55; Si 0.29 2.59 0.06; W 0.35 -1.18 2.53; W -1.64 -1.57 -1.83; W -2.79 0.49 0.76; W -1.67 2.27 -1.37; W -0.98 1.73 2.55; W 2.43 -1.85 -1.09; W 2.75 1.75 0.14; N -1.49 -2.94 -0.46; N 1.10 0.99 -3.19"}, "host_atoms_displaced_over_1_Å_at_the_start": {}, "rise_in_the_cell's_pressure_on_insertion_GPa": 0.49, "estimated_change_at_a_relaxed_volume_eV": {"solution_energy": 0.0, "barrier": -0.01}, "at_the_top": {"neighbours": {"N": {"count": 2, "shortest_Å": 1.85, "mean_Å": 1.87}, "Si": {"count": 2, "shortest_Å": 2.45, "mean_Å": 2.52}, "W": {"count": 6, "shortest_Å": 2.44, "mean_Å": 2.83}}, "charge_e": null, "moment_μB": 0.0, "cell's_moment_μB": 0.6, "atoms_near": "N 0.92 -0.29 -1.57; N -1.50 0.51 1.05; W 1.10 2.10 -0.62; Si 1.01 -1.38 1.75; Si -1.78 1.86 -0.31; W 0.01 0.80 2.53; W 2.52 -0.92 -0.46; W -1.70 -1.40 1.80; N 0.56 2.54 1.33; W 0.63 -2.31 -2.00; W 2.52 1.43 1.34; N 2.91 1.16 -0.64; N -1.29 -1.97 -2.34"}, "moving_most_across_the_top": "the guest", "at_the_end": {"neighbours": {"N": {"count": 3, "shortest_Å": 1.86, "mean_Å": 2.03}, "Si": {"count": 2, "shortest_Å": 2.46, "mean_Å": 2.55}, "W": {"count": 6, "shortest_Å": 2.38, "mean_Å": 2.87}}, "charge_e": 1.23, "volume_Å³": 9.2, "moment_μB": 0.0, "cell's_moment_μB": 0.7}, "jump_Å": 2.46, "neighbours_left_behind": 7, "other_atoms_that_moved_over_1_Å": ["W 1.3"], "band": [[0.0, 0.0], [0.4, 0.06], [0.7, 0.35], [1.1, 0.77], [1.7, 1.68], [2.0, 1.84], [2.2, 1.65], [2.5, 1.44]], "other_bands'_tops_eV": ["2.68", "2.15 (unfinished)", "2.57 (unfinished)", "2.68 (unfinished)", "2.69 (unfinished)"], "moved_with_spin": true, "rise_in_the_cell's_pressure_from_start_to_top_GPa": 0.5}}, {"cell": 3, "doubts": ["Some of these results are doubtful; see the notes after them."], "solution_energy_eV": {"r²SCAN": -2.06, "PBEsol": -1.75, "RPBE": -1.17}, "barrier_eV": {"r²SCAN": 1.32, "PBEsol": 0.84, "RPBE": 0.86}, "top_over_the_element_eV": {"r²SCAN": -0.75, "PBEsol": -0.91, "RPBE": -0.31}, "end_over_start_eV": {"r²SCAN": 1.2, "PBEsol": 0.7, "RPBE": 0.69}, "log10_of_the_hop's_rate_per_s": {"100 °C": {"r²SCAN": -4.9, "PBEsol": 1.5, "RPBE": 1.2, "spread": 6.4}, "400 °C": {"r²SCAN": 3.3, "PBEsol": 6.8, "RPBE": 6.7, "spread": 3.5}}, "host_settled_by_eV": {"r²SCAN": 0.78}, "in_r²SCAN": {"start's_distance_from_the_void_Å": 0.7, "at_the_start": {"neighbours": {"N": {"count": 4, "shortest_Å": 1.97, "mean_Å": 2.06}, "W": {"count": 6, "shortest_Å": 2.73, "mean_Å": 3.16}}, "charge_e": 1.58, "volume_Å³": 10.6, "moment_μB": 1.6, "cell's_moment_μB": 1.6, "moment's_size_in_each_method_μB": {"r²SCAN": 1.6, "PBEsol": 1.1, "RPBE": 1.3}, "atoms_near": "N -0.52 -1.78 -0.67; N -1.50 0.25 1.37; N -1.45 0.56 -1.42; N 2.08 0.11 0.38; W -0.18 -2.48 1.13; N -0.52 2.94 -0.31; W -2.97 -0.48 0.24; Si 2.60 1.75 0.36; W -1.87 -1.32 -2.25; W -0.62 2.35 -2.15; W 2.33 -1.62 1.70; N 2.21 -0.87 -2.48; N -2.35 -2.28 1.10; W 3.14 -1.18 -0.85; N 1.66 2.75 1.39"}, "host_atoms_displaced_over_1_Å_at_the_start": {}, "rise_in_the_cell's_pressure_on_insertion_GPa": -0.84, "estimated_change_at_a_relaxed_volume_eV": {"solution_energy": 0.01, "barrier": -0.01}, "at_the_top": {"neighbours": {"N": {"count": 4, "shortest_Å": 1.92, "mean_Å": 2.01}, "Si": {"count": 1, "shortest_Å": 2.59, "mean_Å": 2.59}, "W": {"count": 5, "shortest_Å": 2.82, "mean_Å": 2.86}}, "charge_e": 1.54, "volume_Å³": 9.8, "moment_μB": 1.1, "cell's_moment_μB": 0.9, "moment's_size_in_each_method_μB": {"r²SCAN": 1.2, "PBEsol": 0.0, "RPBE": 0.2}, "atoms_near": "N 0.72 -1.57 -0.85; N -0.68 0.82 -1.66; N 0.79 1.81 0.57; N 0.65 -0.59 1.87; Si 1.12 1.06 2.09; W 1.85 -1.98 0.78; W -2.16 1.81 -0.51; W 0.50 2.53 -1.24; W 2.48 -0.42 -1.37; N -2.90 -0.01 -0.10; W -0.12 -1.08 -2.70; N 2.15 1.55 -1.97; N -2.06 -2.44 0.86; N -1.90 -1.86 -2.09; N -1.99 2.38 1.35; N 3.32 -0.51 0.50"}, "moving_most_across_the_top": "the guest", "at_the_end": {"neighbours": {"N": {"count": 4, "shortest_Å": 1.9, "mean_Å": 1.99}, "Si": {"count": 1, "shortest_Å": 2.6, "mean_Å": 2.6}, "W": {"count": 5, "shortest_Å": 2.65, "mean_Å": 2.79}}, "charge_e": 1.48, "volume_Å³": 9.7, "moment_μB": 0.0}, "jump_Å": 2.47, "neighbours_left_behind": 7, "other_atoms_that_moved_over_1_Å": [], "band": [[0.0, 0.0], [0.6, 0.45], [1.1, 0.51], [1.4, 0.65], [1.7, 0.99], [2.3, 1.36], [2.5, 1.28]], "other_bands'_tops_eV": ["1.46", "1.38 (to no well)", "1.75 (unfinished)", "1.86 (unfinished)"], "proposed_paths_that_gave_no_band": 1, "moved_with_spin": true, "rise_in_the_cell's_pressure_from_start_to_top_GPa": 0.78}, "notes_on_the_results": {"doubts": ["The host settled by 0.8 eV around this guest, so its cell is no longer quite the one that other guests met."]}}, {"cell": 3, "doubts": ["Some of these results are doubtful; see the notes after them."], "solution_energy_eV": {"r²SCAN": -2.02, "PBEsol": -1.72, "RPBE": -1.35}, "barrier_eV": {"r²SCAN": 1.83, "PBEsol": 1.57, "RPBE": 1.33}, "top_over_the_element_eV": {"r²SCAN": -0.19, "PBEsol": -0.15, "RPBE": -0.02}, "end_over_start_eV": {"r²SCAN": 1.79, "PBEsol": 1.63, "RPBE": 1.21}, "log10_of_the_hop's_rate_per_s": {"100 °C": {"r²SCAN": -11.9, "PBEsol": -8.3, "RPBE": -5.0, "spread": 6.9}, "400 °C": {"r²SCAN": -0.6, "PBEsol": 1.4, "RPBE": 3.2, "spread": 3.8}}, "host_settled_in_another_run_by_eV": {"r²SCAN": 0.83}, "in_r²SCAN": {"start's_distance_from_the_void_Å": 3.1, "at_the_start": {"neighbours": {"N": {"count": 5, "shortest_Å": 1.96, "mean_Å": 2.12}, "Si": {"count": 2, "shortest_Å": 2.77, "mean_Å": 2.79}, "W": {"count": 5, "shortest_Å": 2.69, "mean_Å": 3.1}}, "charge_e": 1.66, "volume_Å³": 8.9, "moment_μB": 1.3, "cell's_moment_μB": 1.4, "moment's_size_in_each_method_μB": {"r²SCAN": 1.3, "PBEsol": 0.8, "RPBE": 1.1}, "atoms_near": "N 1.67 0.40 0.93; N -0.51 -1.94 -0.41; N 0.70 0.17 -1.96; N -1.00 1.99 -0.11; N -0.33 -0.87 2.08; W -1.18 -0.80 -2.28; W -2.64 0.77 -0.22; Si 1.22 -0.22 2.48; Si -1.80 -0.02 2.17; W -2.62 -1.77 -0.10; Si 0.41 -2.98 -1.42; W 0.32 3.43 -0.06; W -0.85 -2.94 1.65; N -1.40 1.56 2.80; N 2.90 1.91 -0.89"}, "host_atoms_displaced_over_1_Å_at_the_start": {"W": 3}, "rise_in_the_cell's_pressure_on_insertion_GPa": -1.17, "estimated_change_at_a_relaxed_volume_eV": {"solution_energy": 0.01, "barrier": -0.09}, "at_the_top": {"neighbours": {"N": {"count": 3, "shortest_Å": 1.77, "mean_Å": 1.84}, "Si": {"count": 1, "shortest_Å": 2.8, "mean_Å": 2.8}, "W": {"count": 6, "shortest_Å": 2.66, "mean_Å": 3.12}}, "charge_e": 1.5, "volume_Å³": 11.3, "moment_μB": 1.0, "cell's_moment_μB": 0.9, "moment's_size_in_each_method_μB": {"r²SCAN": 1.0, "PBEsol": 0.5, "RPBE": 0.8}, "atoms_near": "N 0.24 -0.20 1.75; N -1.07 -0.38 -1.44; N 1.15 1.52 -0.18; W 1.85 0.98 1.64; Si 0.12 -1.31 -2.48; N 1.54 -0.07 -2.42; W 0.77 1.98 -1.98; W 2.87 0.36 -0.75; W -1.31 2.71 0.49; N -1.16 2.45 -1.62; N -2.75 1.50 0.44; Si -0.44 -0.75 3.20; W -1.66 0.95 -2.98; W -2.90 -1.29 -1.68"}, "moving_most_across_the_top": "the guest", "at_the_end": {"neighbours": {"N": {"count": 4, "shortest_Å": 1.81, "mean_Å": 1.97}, "Si": {"count": 1, "shortest_Å": 2.56, "mean_Å": 2.56}, "W": {"count": 5, "shortest_Å": 2.74, "mean_Å": 3.06}}, "charge_e": 1.57, "volume_Å³": 10.4, "moment_μB": 1.1, "cell's_moment_μB": 1.0, "moment's_size_in_each_method_μB": {"r²SCAN": 1.1, "PBEsol": 0.8, "RPBE": 1.0}}, "jump_Å": 2.09, "neighbours_left_behind": 9, "other_atoms_that_moved_over_1_Å": [], "band": [[0.0, 0.0], [0.0, 0.18], [0.4, 0.67], [0.9, 0.94], [1.5, 1.49], [1.9, 1.87], [2.1, 1.8]], "other_bands'_tops_eV": ["2.08", "2.28 (unfinished)", "3.34 (unfinished)", "3.96 (unfinished)", "5.11 (unfinished)"], "moved_with_spin": true, "rise_in_the_cell's_pressure_from_start_to_top_GPa": 2.51}, "notes_on_the_results": {"doubts": ["The end lies under 0.05 eV below the top, on the band or in the single points, so the guest may fall straight back."]}}], "run_times": ["a search for paths on the learned potential PET-MAD-S 1.6 (113 atoms): 2,641 s on 16 vCPUs (AMD EPYC).", "r²SCAN relaxations and elastic bands in our DFT code, for a guest in a void, 18 runs (113 atoms): 92 to 327 s each on one H100.", "searches for saddles and their ends with a learned potential, and not DFT, 7 runs (113 atoms): 39 to 153 s each on one shared H100.", "searches for lower electronic states, and single points in r²SCAN, PBEsol and RPBE, in our DFT code, 9 runs (112 to 113 atoms): 33 to 132 s each on one H100.", "a search for paths on the learned potential PET-MAD-S 1.6, 4 runs (113 atoms): 1,312 to 2,231 s each on 4 vCPUs (AMD EPYC, Intel Xeon).", "r²SCAN relaxation of an element's crystal in our DFT code (1 atoms): 10 s on 8 vCPUs (AMD EPYC).", "PBEsol relaxation of an element's crystal in our DFT code (1 atoms): 8 s on 8 vCPUs (AMD EPYC).", "RPBE relaxation of an element's crystal in our DFT code (1 atoms): 8 s on 8 vCPUs (AMD EPYC).", "searches for lower electronic states, and single points in r²SCAN, PBEsol and RPBE, in our DFT code, 2 runs (112 atoms): 36 to 47 s each on one H200."]}